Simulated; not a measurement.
{"formula": "K3CaPu2O9", "space_group": "Cm", "property": "magnetic ground state among collinear orders", "method": {"name": "r²SCAN+U (U = 1 eV on Pu)", "program": "dft", "known_error": "Our tests don't give its error for the magnetic order of a compound of Np or Pu, and it can choose the wrong order, or give one to a crystal that really has none."}, "notes": ["The moments are spins alone, and a site's is that within a sphere whose radius is about 0.4 of its atom's shortest bond.", "A label such as Pu2 counts that element's sites, in the structure's order.", "The values with spin–orbit coupling rest on a further run, with no atom moved and the spins started along c. All the others leave it out. A small change in an actinide's spin doesn't show that the coupling matters little.", "The moments on plutonium are the spins alone, without the orbital moment, which opposes the spin and is usually as large or larger. The real moments on plutonium, and their order, may be quite different, or they may vanish.", "With spin–orbit coupling a gap in r²SCAN+U is usually too narrow, so it needn't be nearer the real one than the gap without.", "With a U, an order of the f orbitals can distort a crystal far more than it really does."], "caution": "Some of these results are doubtful; see the notes after them.", "structure": {"cell": {"a": 10.458, "b": 5.997, "c": 7.39, "beta": 90.16}, "sites": [["K", "2a", 0, 0, 0], ["K", "2a", 0.3318, 0, 0.3155], ["K", "2a", 0.6643, 0, 0.6617], ["Ca", "2a", 0.6653, 0, 0.1574], ["Pu", "2a", 0.3329, 0, 0.825], ["Pu", "2a", 0.998, 0, 0.4947], ["O", "2a", 0.1503, 0, 0.6594], ["O", "2a", 0.492, 0, 0.97], ["O", "2a", 0.8499, 0, 0.3387], ["O", "4b", 0.0778, 0.2314, 0.3466], ["O", "4b", 0.2559, 0.2307, 0.9781], ["O", "4b", 0.4113, 0.2518, 0.6514]], "relaxed_in": "r²SCAN+U (U = 1 eV on Pu)", "starting_structure": "a calculated one from the Alexandria database"}, "values": {"magnetic_order": "ferrimagnetic", "kind_of_order_is_decided_in_this_method": true, "net_moment_μB_per_formula_unit": 1.0, "magnetisation_T": 0.05, "site_moments_μB": {"Pu2": -1.24, "Pu1": 2.1, "O4": 0.09, "O5": -0.12, "O3": 0.09, "O2": -0.1}, "with_spin_orbit": {"sizes_of_spin_moments_μB": {"Pu": {"from": 1.14, "to": 1.91}}, "net_spin_moment_μB_per_formula_unit": 0.91}, "without_it_on_the_same_k_points": {"sizes_of_spin_moments_μB": {"Pu": {"from": 1.24, "to": 2.1}}, "net_spin_moment_μB_per_formula_unit": 1.0}, "list_of_orders": [{"order": "the ground state's order (spins opposed in all of the Pu1–Pu2 pairs at 4.24 Å, all at 4.27 Å, all at 6.03 Å and all at 6.07 Å)", "energy_meV_per_magnetic_atom": -33}, {"order": "spins opposed in all of the Pu1–Pu2 pairs at 4.24 Å, all at 4.27 Å, none at 6.03 Å and none at 6.07 Å", "energy_meV_per_magnetic_atom": -32}, {"order": "spins opposed in all of the Pu1–Pu2 pairs at 4.24 Å, none at 4.27 Å, none at 6.03 Å and all at 6.07 Å", "energy_meV_per_magnetic_atom": -26}, {"order": "spins opposed in all of the Pu1–Pu2 pairs at 4.24 Å, none at 4.27 Å, all at 6.03 Å and none at 6.07 Å", "energy_meV_per_magnetic_atom": -25}, {"order": "parallel spins", "energy_meV_per_magnetic_atom": 0}]}, "ground_state": {"method": "r²SCAN+U", "program": "dft", "energy_above_hull_meV_per_atom": 41}, "notes_on_the_results": {"notes": ["By their coarse meshes of k-points, the list's energies can be several meV off.", "The crystal's relaxation began in space group P-3m1 with 15 atoms in the primitive cell, and didn't keep that symmetry.", "Spins are opposed in all of the Pu1–Pu2 pairs at 4.24 Å and in all at 4.26 Å. The pairs that O bridges at over 140° are Pu–O–Pu at 4.24 Å (176°) and 4.26 Å (175°), all opposed.", "This is the lowest state found from 13 collinear starts. The list's distances and energies, per Pu, are from rougher runs with fewer k-points, on the structure relaxed from parallel spins. With the two compared states relaxed and with the full k-points, this state lies 33 meV per Pu below parallel spins. The list leaves out further states, from −20 up.", "The electrons with a U may settle in several states, and this is the lowest that a search found in this cell. The orbitals with a U have less symmetry than the starting structure, and the atoms were free to follow. A run that starts from free atoms' orbitals, with high parallel spins, ends instead in a metal. That lies 13 meV per atom above the lowest state that a search of the orbitals finds, with both on a starting guess that a learned potential had relaxed and DFT hadn't."]}}